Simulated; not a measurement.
{"formula": "Ba5Re3O15Br", "space_group": "P6_3cm", "property": "band gap", "method": {"name": "HSE06, without phonons or spin–orbit coupling, but for the values that name the coupling", "program": "dft"}, "notes": ["The change that spin–orbit coupling makes to the gap is from HSE06 made self-consistent with it."], "values": {"band_gap_eV": 4.04, "gap_type": "indirect, but nearly direct", "valence_top_at": "K", "conduction_bottom_at": "Γ", "least_direct_gap_eV": 4.05, "least_direct_gap_at": "Γ", "band_gap_with_spin_orbit_eV": 3.95, "gap_type_with_spin_orbit": "direct, or nearly so", "least_direct_gap_with_spin_orbit_eV": 3.95}, "structure": {"cell": {"a": 11.018, "c": 7.823}, "sites": [["Ba", "4b", "1/3", "2/3", 0], ["Ba", "6c", 0.2672, 0, 0.2403], ["Re", "6c", 0.3923, 0, 0.7947], ["O", "6c", 0.2994, 0, 0.6154], ["O", "12d", 0.1301, 0.5523, 0.2558], ["O", "12d", 0.1311, 0.3903, 0.9348], ["Br", "2a", 0, 0, 0.472]], "relaxed_in": "r²SCAN", "starting_structure": "a measured one from the Crystallography Open Database"}, "ground_state": {"method": "r²SCAN", "program": "dft", "energy_above_hull_meV_per_atom": 0, "band_gap_eV": 3.07, "band_gap_with_spin_orbit_eV": 3.03, "magnetic_order": "none"}, "notes_on_the_results": {"on_the_method": {"known_error": "In our tests on 35 oxides of early transition metals to which it gave over 4 eV, HSE06's gap was always wider than the measured one, mostly an edge of absorption, by 1.0 eV on average."}}, "run_times": {"this_property": ["HSE06 single point with band energies, 2 runs (48 atoms, 12 k-points): 49 s (bands at 1 k-point) and 1.8 min (bands at 4 k-points) on 32 vCPUs.", "HSE06+SOC single point with band energies (48 atoms, 12 k-points, bands at 1 k-point): 5.6 min on 32 vCPUs (AMD EPYC).", "Together these used 4.4 vCPU-hours."]}}